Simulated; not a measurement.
{"formula": "KMgInCl6", "space_group": "P-31c", "property": "spin–orbit splittings at the band edges", "method": {"name": "r²SCAN with spin–orbit coupling", "program": "dft", "known_error": "In our tests on 11 semiconductors with no atom heavier than tellurium, r²SCAN's split-off energies were typically 5% under the measured ones (in Carrier and Wei, arXiv:cond-mat/0403409), while its gaps are usually too narrow, and its spin splittings have had only one test against measurement (Sakano et al., arXiv:1205.3005)."}, "notes": ["The bands, and so the gap, were made self-consistent with spin–orbit coupling, with no atom moved.", "The crystal has an inversion, which with time reversal keeps every level twofold, so no band's spins are split.", "The remaining notes are on the crystal's structure and ground state.", "The gap of a halide in r²SCAN+rVV10 is typically 25 to 35% too narrow, by our tests."], "structure": {"cell": {"a": 6.511, "c": 13.451}, "sites": [["K", "2b", 0, 0, 0], ["Mg", "2c", "1/3", "2/3", 0.25], ["In", "2d", "2/3", "1/3", 0.25], ["Cl", "12i", 0.0027, 0.3707, 0.143]], "relaxed_in": "r²SCAN+rVV10", "starting_structure": "a calculated one from the Alexandria database"}, "values": {"r²SCAN_gap_without_the_coupling_eV": 4.59, "r²SCAN_gap_with_the_coupling_eV": 4.58, "valence_top_at": "Γ", "conduction_bottom_at": "Γ", "valence_spin_splitting_meV": 0, "valence_spin_splitting_coefficient_α_eV_Å": 0, "conduction_spin_splitting_meV": 0, "conduction_spin_splitting_coefficient_α_eV_Å": 0}, "ground_state": {"method": "r²SCAN+rVV10", "program": "dft", "energy_above_hull_meV_per_atom": 0, "magnetic_order": "none"}, "notes_on_the_results": {"notes": ["Without the coupling, neither edge is a threefold level that lies clear of the other bands, so no split-off energy is given."]}, "run_times": {"this_property": ["r²SCAN single point, 2 runs (18 atoms): 16 s (32 k-points) and 21 s (108 k-points) on 4 vCPUs (Intel Xeon).", "r²SCAN single point with band energies, 2 runs (18 atoms, 32 k-points): 7 s (bands at 38 k-points) and 7 s (bands at 34 k-points) on 16 vCPUs (Intel Xeon).", "r²SCAN+SOC single point with band energies (18 atoms, 32 k-points, with a search for the band edges over many further k-points): 21 s on 16 vCPUs (Intel Xeon).", "Together these used 12 vCPU-minutes."]}}